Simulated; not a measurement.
{"formula": "ZnGeAs1.25P0.75", "space_group": "I-42d", "property": "random alloy", "of": {"alloy": "ZnGe(As1-xPx)2", "x": 0.375}, "method": {"name": "r²SCAN on a special quasirandom cell of 112 atoms, at 0 K and without the entropy of mixing; the gap is HSE06's without spin–orbit coupling, self-consistent on one k-point, plus what a dense mesh adds in the end members, and with degenerate band edges averaged", "program": "The DFT code, and icet 4.0 for the arrangement", "known_error": "In our tests on 14 alloys of tetrahedral semiconductors, the gap (with spin–orbit coupling, where that was calculated) was on average 0.2 eV narrower than the measured one (mostly at low temperature); outside the nitrides the bowing was on average 0.1 eV off, and usually too small; and six alloys' interaction parameters lay on average 0.03 eV from those fitted to phase diagrams, usually above."}, "notes": ["A point with no name holds a band edge of an end member, and in the alloy may lie on a valley's slope.", "The distances are means over each shared site's 4 nearest atoms.", "Coordinates of k are in the reciprocal axes of the conventional cell."], "structure": {"cell": {"a": 5.586, "c": 11.023}, "sites": [["Zn", "4a", 0, 0, 0], ["Ge", "4b", 0, 0, 0.5], [{"As": 0.625, "P": 0.375}, "8d", 0.2521, 0.25, 0.125]], "relaxed_in": "r²SCAN", "starting_structure": "one between the relaxed ZnGeAs2 and ZnGeP2, both begun in the structure of ZnGeAs2, which is a measured one from the Crystallography Open Database"}, "values": {"band_gap_eV": 1.49, "band_gap_with_spin_orbit_eV": 1.44, "gap_type": "direct", "valence_top_at": "Γ", "conduction_bottom_at": "Γ", "gaps_to_the_conduction_edge_at_other_points_eV": {"zone-boundary point k = (0.5, 0.5, 0)": 1.54, "near k = (0.14, 0, 1)": 1.61}, "bowing_at_this_x_eV": 0.19, "end_members_gaps_in_this_structure_eV": {"ZnGeAs2": 1.04, "ZnGeP2": 1.89}, "mixing_energy_meV_per_atom": 5.4, "interaction_parameter_eV_per_shared_site": 0.046, "formation_energy_eV_per_atom": -0.246, "density_g_per_cm3": 4.92, "volume_Å3_per_atom": 21.5, "volume_above_vegards_law_percent": -0.1, "mean_nearest_neighbour_distances_Å": {"Zn–As": 2.44, "Zn–P": 2.37, "Ge–As": 2.43, "Ge–P": 2.35}}, "ground_state": {"method": "r²SCAN", "program": "dft", "energy_above_hull_meV_per_atom": 5}, "notes_on_the_results": {"notes": ["The gap with spin–orbit coupling is HSE06's, less the 0.05 eV that the coupling takes from r²SCAN's gap in this cell.", "Two conduction states at Γ cross in this series. One is zinc blende's s-like state, which is the lower of the two in ZnGeAs2. The cations' order folds the other to Γ from zinc blende's zone boundary, and it's the lower in ZnGeP2, whose least gap needn't be at Γ. This cell's edge is the s-like one, by an unfolding of its semilocal levels onto zinc blende, with the shift that HSE06 gives them in the end members. The bowing is taken between the end members' HSE06 gaps to that same state, which are 1.04 eV in ZnGeAs2 and 2.36 in ZnGeP2.", "The structure is the supercell's average, in ZnGeAs2's symmetry, and the atoms lie up to 0.14 Å from its sites. A learned potential took the relaxation's first steps, and DFT finished it.", "The formation energy is relative to hcp Zn, diamond Ge, black P (measured enthalpies usually start from red P or else from white P, which lies higher) and black As (not its usual form)."]}, "run_times": {"this_property": ["r²SCAN single point, 3 runs (8 atoms): from 9 s (75 k-points, spin-polarised) to 9 s (200 k-points) on 4 vCPUs (AMD EPYC), summing to 27 s.", "r²SCAN relaxation (8 atoms, 5×5×5 k-mesh, 5 steps): 12 s on 4 vCPUs (AMD EPYC).", "r²SCAN single point with band energies, 2 runs (8 atoms, 147 k-points): 9 s (bands at 13 k-points) and 14 s (bands at 70 k-points) on 4 vCPUs (AMD EPYC).", "The learned potential PET-MAD, first guess at the structure, which DFT may not use (8 atoms): 13 s on 4 vCPUs (Intel Xeon).", "r²SCAN single point, 4 runs (8 atoms): from 16 s to 23 s (both of those: 112 k-points) on 4 vCPUs, summing to 77 s.", "r²SCAN relaxation (8 atoms, 75 k-points, 5 steps): 12 s on 4 vCPUs (Intel Xeon).", "r²SCAN relaxation (112 atoms, 2×2×2 k-mesh, 5 steps): 4.0 min on 16 vCPUs (Intel Xeon).", "r²SCAN single point with band energies, 4 runs (8 atoms): from 8 s (14 k-points, bands at 4 k-points) to 27 s (75 k-points, bands at 62 k-points) on 4 vCPUs (Intel Xeon), summing to 58 s.", "r²SCAN single point with band energies (112 atoms, 1 k-point, bands at 7 k-points): 1.8 min on 16 vCPUs (Intel Xeon).", "The learned potential PET-MAD, relaxations of the shaken end members, with the choice of their supercell (112 atoms): 32 s on 4 vCPUs (Intel Xeon).", "HSE06 single point with band energies, 4 runs (8 atoms, bands at 4 k-points): from 13 s (14 k-points) to 43 s (5×5×5 k-mesh) on 16 vCPUs, summing to 1.7 min.", "icet and the learned potential PET-MAD, search for a special quasirandom structure, and its relaxation to start DFT from (112 atoms): 28 s on 4 vCPUs (Intel Xeon).", "r²SCAN+SOC single point with band energies, 2 runs (8 atoms, 14 k-points, bands at 4 k-points): 16 to 24 s each on 4 vCPUs (Intel Xeon).", "r²SCAN+SOC single point with band energies (112 atoms, 1 k-point, bands at 1 k-point): 74 s on 16 vCPUs (AMD EPYC).", "HSE06 single point with unfolded bands (112 atoms, 1 k-point, bands at 3 k-points): 56 min on 32 vCPUs (Intel Xeon).", "HSE06 single point with unfolded bands, 2 runs (8 atoms, 14 k-points, bands at 2 k-points): 48 s to 2.0 min each on 16 vCPUs (Intel Xeon).", "r²SCAN single point with unfolded bands, 3 runs (bands at 2 k-points): from 5 s (8 atoms, 14 k-points) to 8.4 min (112 atoms, 1 k-point) on 16 vCPUs (Intel Xeon), summing to 8.8 min.", "Together these used 35 vCPU-hours.", "Its runs, timed or not, include those on its pure end members."]}}